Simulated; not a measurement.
{"formula": "CePdGa5", "space_group": "P4/mmm", "property": "orbital make-up of the electronic states", "method": {"name": "r²SCAN, with Löwdin's projections of the states", "program": "our DFT code", "known_error": "In our tests on 61 crystals, our DFT code and VASP agreed within 0.05 eV on a centre and 1 point on a share nine times in ten, but another choice of orbitals often changes a share by 10 to 60% of itself, and typically moves a centre by 0.1 eV, or by 0.3 for an early metal's d and 0.7 for a metal's p."}, "notes": ["Our DFT code projects the states on free atoms' orbitals, made orthogonal by Löwdin's method, and our own script averages over energy, so counts and shares are approximate.", "A shell's centre is the mean energy of the middle 80% of its filled states, over all its element's atoms, and its marks are the means around their 10% and 90% points. Its count includes its share of the bonds, so a formally empty shell has one too.", "Energies are from the Fermi level, and states are counted down to −12 eV, or −17 for Ce 5d, Ga 4s and Ga 4p. A shell may have gaps between its marks, so its centre is a mean and needn't be a level. Weight in a distant band can pull a mark far out, and the centre too.", "Densities of states are of both spins, and are converged to about 5%, except beside narrow peaks and in dips. Those at the Fermi level are averaged over about 0.1 eV, so beside a steep edge they take in its tail.", "The rest of the states lies in shells that aren't named, such as most elements' outer s, or in no orbital, as between the atoms. Most metals' empty p shells aren't projected on, so their neighbours' counts and shares take in part of that weight.", "The d shell of Ce is wide enough to take in part of the neighbours' states, so its weight in the filled states and at the Fermi level can be too high.", "These states are calculated without spin–orbit coupling, which would split Ce 4f.", "The remaining notes are on the crystal's structure and ground state.", "r²SCAN leaves the 4f electron of trivalent Ce at the Fermi level, which can make an insulator a metal. A partly filled 4f shell has several states in r²SCAN, and a calculation can end in one that is up to 0.1 eV per atom above the lowest."], "caution": "The crystal's structure or ground state is in some doubt; see the notes after the results.", "values": {"filled_shells": {"Ce 5d": {"electrons_per_atom": 2.7, "centre_eV": -3.02, "lower_mark_eV": -7.0, "upper_mark_eV": -0.7}, "Ce 4f": {"electrons_per_atom": 1.1, "centre_eV": -0.48, "lower_mark_eV": -2.0, "upper_mark_eV": -0.1}, "Pd 4d": {"electrons_per_atom": 9.1, "centre_eV": -4.24, "lower_mark_eV": -6.0, "upper_mark_eV": -2.7}, "Ga 4s": {"electrons_per_atom": 1.1, "centre_eV": -6.19, "lower_mark_eV": -8.9, "upper_mark_eV": -2.2}, "Ga 4p": {"electrons_per_atom": 1.8, "centre_eV": -3.26, "lower_mark_eV": -7.7, "upper_mark_eV": -0.7}}, "states_at_the_fermi_level_per_eV_per_atom": 0.52, "mean_states_per_eV_per_atom_in_ranges_from_the_fermi_level": {"−1.5 to 0 eV": 0.44, "−0.3 to 0 eV": 0.56, "0 to 0.3 eV": 0.61, "0 to 1.5 eV": 1.34}, "shares_at_the_fermi_level_percent": {"Ce 4f": 44, "Ga 4p": 33, "Ce 5d": 10, "Ga 4s": 8, "Pd 4d": 4, "the rest": 2}, "states_at_the_fermi_level_per_eV_per_atom_of_its_element": {"Ce 5d": 0.35, "Ce 4f": 1.6, "Pd 4d": 0.13, "Ga 4s": 0.057, "Ga 4p": 0.24}}, "structure": {"cell": {"a": 4.388, "c": 6.886}, "sites": [["Ce", "1a", 0, 0, 0], ["Pd", "1b", 0, 0, 0.5], ["Ga", "1c", 0.5, 0.5, 0], ["Ga", "4i", 0, 0.5, 0.3016]], "relaxed_in": "r²SCAN", "starting_structure": "a calculated one from the Alexandria database"}, "ground_state": {"method": "r²SCAN", "program": "our DFT code", "energy_above_hull_meV_per_atom": 55, "magnetic_order": "antiferromagnetic"}, "notes_on_the_results": {"notes": ["Within 1.5 eV of the Fermi level the density of states, per eV and atom and averaged over about 0.1 eV, is highest (2.50) at +1.05 eV. It stays above half of that from +0.73 to +1.48 eV. Within 1.5 eV of the Fermi level it is lowest (0.33) at −0.95 eV.", "The remaining notes are on the crystal's structure and ground state.", "Only some starts reach its moments, and DFT often gives such a metal moments that the real one lacks, so this one's may not be real."]}, "run_times": {"this_property": ["Our DFT code, r²SCAN single point with density of states (14 atoms, 7×7×7 k-mesh, 12×12×12 k-mesh for the density of states, spin-polarised): 73 s on 16 vCPUs (Intel Xeon)."]}}